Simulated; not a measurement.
{"material": "amorphous Sc₀.₇Y₀.₃O₁.₅ on 4H-SiC", "family": "amorphous insulators on GaN and silicon carbide", "design": {"channel": "4H-SiC", "host": "Sc", "guest": "Y", "share": 0.3, "nitrogen": 0}, "what": "one cell of amorphous Sc₀.₇Y₀.₃O₁.₅", "formula": "Sc28Y12O60", "method": "Quenched from the melt with the learned potential PET-MAD, which also gave the vibrations, and relaxed with its cell in r²SCAN (our DFT code). The gap with vibrations is from one snapshot, so its difference from the gap at rest is noisy. A gap is at Γ. It passes over one filled level for every 20 anions, and up to as many empty ones that are spread over fewer than ten atoms. Our DFT code is version 0.2.0, and VASP is version 6.6.1, in our patched build r10. PET-MAD gives forces in two ways, as the gradient of its energy and by a quicker direct prediction, which needn't agree with it. This cell was quenched with the gradient, and the glasses in the method's own check against measurements with the direct forces. The optical permittivity is from r²SCAN in VASP.", "check_against_measurements": {"summary": "Barriers for holes were compared with 18 photoemission values from three groups, mostly of simple oxides on GaN. A change of insulator within one group's values was 0.63 eV off, against 1.03 eV for predicting no change, but among the metal oxides alone it was hardly better than predicting no change. Barriers for electrons failed the same check (1.6 eV off, no better than no change), and oxynitrides, the interface's own dipole and the other properties are unchecked.", "properties": {"barrier for holes": {"bar": "missed, with an error in a change of 0.63 eV, where 0.5 was allowed and predicting no change gives 1.03", "least_change_taken_as_resolved": "0.65 eV"}}, "failed": {"barrier for electrons": "an error in a change of 1.63 eV, against a bar of 0.50 and 1.60 for predicting no change"}}, "known_limit": "Against 12 measured cases on GaN and SiC, ten of this method's conduction edges were within about 0.8 eV, as often high as low. MgO's was about 3 eV too low, and that of an oxide of Al and Ti 1.5 eV too high. So a change in the barrier for electrons between insulators was no better than predicting none.", "caveats": ["By our own rule, a cell is partly crystallised if its cations' strongest Bragg peak is over half a perfect crystal's. Glassy ones have 0.15 to 0.4 of it, and some lie between.", "The hybrid's gaps of these glasses can miss those of real films by about 2 eV either way. Silica's is 9.9 eV against a measured 8.9 (Afanas'ev and Stesmans, 2000), and MgO's barriers on GaN are 2.3 eV for holes and 0.1 for electrons, against a measured 1.2 and 2.8 (Supardan and colleagues, 2019)."], "quench_ps": 13.8, "partly_crystallised": false, "density_g_cm3": 4.064, "optical_permittivity_zz": 4.023, "gap_ev": {"r2scan": 4.295, "hse06": 5.37, "dielectric_dependent_pbe0": 6.102, "dielectric_dependent_pbe0_with_vibrations": 5.979}, "cations": {"Sc": {"anions_around": 5.607, "median_bond_angstrom": 2.093}, "Y": {"anions_around": 6.583, "median_bond_angstrom": 2.303}}, "largest_force_left_ev_angstrom": 0.055, "structure_from_learned_potential": {"lattice_angstrom": [[11.043, 0.0, 0.0], [0.0, 11.043, 0.0], [0.0, 0.0, 11.043]], "sites_fractional": [["O", 0.6406, 0.3254, 0.9819], ["Sc", 0.9873, 0.1281, 0.6144], ["Sc", 0.5017, 0.4934, 0.2432], ["Sc", 0.0078, 0.4946, 0.2629], ["O", 0.947, 0.0489, 0.294], ["O", 0.818, 0.6542, 0.886], ["O", 0.1315, 0.1276, 0.4971], ["Sc", 0.6962, 0.79, 0.8457], ["Sc", 0.4748, 0.6786, 0.4747], ["Y", 0.2644, 0.471, 0.4488], ["O", 0.7235, 0.0935, 0.0479], ["O", 0.8327, 0.8046, 0.2307], ["Sc", 0.4776, 0.6964, 0.992], ["Sc", 0.7047, 0.8306, 0.5574], ["O", 0.6771, 0.7885, 0.023], ["O", 0.1474, 0.5514, 0.147], ["O", 0.9394, 0.3186, 0.224], ["O", 0.8504, 0.4043, 0.876], ["Sc", 0.241, 0.0116, 0.4103], ["O", 0.1766, 0.3135, 0.0415], ["Sc", 0.9956, 0.5861, 0.5335], ["Sc", 0.2378, 0.4971, 0.0061], ["O", 0.8678, 0.5013, 0.6432], ["O", 0.1501, 0.4986, 0.6119], ["O", 0.4495, 0.1663, 0.104], ["Y", 0.9024, 0.7632, 0.047], ["O", 0.9898, 0.1742, 0.9601], ["Y", 0.7836, 0.3145, 0.3561], ["O", 0.1499, 0.3643, 0.331], ["Sc", 0.7391, 0.5656, 0.5003], ["O", 0.559, 0.5462, 0.8889], ["O", 0.9713, 0.9487, 0.5915], ["Sc", 0.0466, 0.2104, 0.3533], ["O", 0.8834, 0.5014, 0.3978], ["O", 0.1784, 0.1221, 0.256], ["O", 0.4037, 0.0341, 0.327], ["O", 0.31, 0.2919, 0.5921], ["Sc", 0.9345, 0.5491, 0.8032], ["O", 0.9115, 0.2406, 0.4987], ["O", 0.393, 0.435, 0.0909], ["O", 0.8559, 0.722, 0.5113], ["Y", 0.9789, 0.3575, 0.0256], ["Sc", 0.7861, 0.0068, 0.2026], ["O", 0.685, 0.1486, 0.2882], ["Y", 0.7134, 0.504, 0.0169], ["O", 0.897, 0.5465, 0.1076], ["Sc", 0.4442, 0.8847, 0.6698], ["O", 0.3661, 0.7145, 0.637], ["O", 0.3668, 0.6207, 0.3379], ["Sc", 0.0026, 0.8555, 0.7384], ["O", 0.2932, 0.6666, 0.9464], ["O", 0.4537, 0.5129, 0.5547], ["Y", 0.5017, 0.3179, 0.5325], ["O", 0.1381, 0.8826, 0.3259], ["O", 0.0246, 0.6835, 0.6984], ["O", 0.1684, 0.848, 0.8092], ["O", 0.3415, 0.4838, 0.7929], ["O", 0.5968, 0.9266, 0.223], ["O", 0.1036, 0.6169, 0.3852], ["Sc", 0.2898, 0.1247, 0.6702], ["O", 0.92, 0.9655, 0.0743], ["O", 0.7499, 0.9404, 0.4228], ["O", 0.5707, 0.6178, 0.13], ["O", 0.4139, 0.3605, 0.346], ["O", 0.6573, 0.9177, 0.7085], ["Sc", 0.0783, 0.9897, 0.1662], ["Sc", 0.4924, 0.5973, 0.7252], ["Sc", 0.5834, 0.0196, 0.395], ["Y", 0.7753, 0.3319, 0.6991], ["O", 0.6524, 0.3933, 0.2155], ["Sc", 0.2325, 0.8461, 0.9782], ["Y", 0.3002, 0.2736, 0.2015], ["O", 0.8694, 0.8869, 0.8558], ["Sc", 0.6583, 0.7557, 0.2182], ["O", 0.1163, 0.1771, 0.74], ["Sc", 0.6147, 0.1004, 0.7093], ["O", 0.6232, 0.6409, 0.3698], ["O", 0.8093, 0.1414, 0.7459], ["Sc", 0.1701, 0.1653, 0.9297], ["Y", 0.2161, 0.6516, 0.7521], ["O", 0.4448, 0.05, 0.7501], ["Sc", 0.2125, 0.3676, 0.7313], ["O", 0.6866, 0.39, 0.5143], ["O", 0.5037, 0.7713, 0.8271], ["O", 0.6357, 0.6659, 0.6271], ["O", 0.1013, 0.8054, 0.0926], ["O", 0.5774, 0.1309, 0.5379], ["O", 0.3051, 0.9702, 0.5757], ["Y", 0.2137, 0.7121, 0.2427], ["O", 0.58, 0.2919, 0.7282], ["O", 0.3759, 0.825, 0.1032], ["O", 0.1001, 0.4849, 0.8702], ["Sc", 0.4367, 0.9908, 0.1581], ["Sc", 0.6209, 0.2249, 0.1254], ["Sc", 0.8528, 0.0641, 0.9275], ["O", 0.3095, 0.242, 0.8377], ["Y", 0.4711, 0.3493, 0.894], ["O", 0.2152, 0.0213, 0.0295], ["O", 0.5289, 0.8585, 0.5002], ["Y", 0.9397, 0.8735, 0.4038]]}, "structure_after_r2scan": {"lattice_angstrom": [[11.003, 0.028, -0.143], [0.028, 11.158, 0.193], [-0.143, 0.193, 10.939]], "sites_fractional": [["O", 0.6537, 0.3273, 0.9664], ["Sc", 0.9874, 0.1258, 0.6112], ["Sc", 0.5031, 0.4951, 0.2453], ["Sc", 0.9977, 0.4981, 0.2662], ["O", 0.9495, 0.0453, 0.2922], ["O", 0.8204, 0.6582, 0.8872], ["O", 0.135, 0.1221, 0.4979], ["Sc", 0.6974, 0.7924, 0.8434], ["Sc", 0.4705, 0.677, 0.4723], ["Y", 0.2619, 0.4663, 0.4477], ["O", 0.7293, 0.0978, 0.0458], ["O", 0.8277, 0.807, 0.2353], ["Sc", 0.4811, 0.6987, 0.9898], ["Sc", 0.7029, 0.8278, 0.5496], ["O", 0.6762, 0.7912, 0.0216], ["O", 0.1421, 0.5471, 0.1456], ["O", 0.9313, 0.3226, 0.2254], ["O", 0.8621, 0.4106, 0.9015], ["Sc", 0.2431, 0.014, 0.4015], ["O", 0.1944, 0.311, 0.0366], ["Sc", 0.99, 0.581, 0.5372], ["Sc", 0.2408, 0.4993, 0.0101], ["O", 0.8638, 0.494, 0.6567], ["O", 0.1504, 0.5018, 0.6106], ["O", 0.4566, 0.1803, 0.0835], ["Y", 0.8982, 0.7638, 0.0518], ["O", 0.0041, 0.1655, 0.98], ["Y", 0.7775, 0.3142, 0.3655], ["O", 0.1506, 0.3619, 0.3282], ["Sc", 0.7342, 0.5602, 0.5076], ["O", 0.5626, 0.5443, 0.8908], ["O", 0.965, 0.9486, 0.5909], ["Sc", 0.0449, 0.2103, 0.3488], ["O", 0.8788, 0.4964, 0.4064], ["O", 0.1727, 0.1267, 0.2487], ["O", 0.4, 0.0533, 0.3057], ["O", 0.3015, 0.2957, 0.5884], ["Sc", 0.937, 0.5513, 0.8105], ["O", 0.9182, 0.2325, 0.4846], ["O", 0.398, 0.4374, 0.0963], ["O", 0.853, 0.7183, 0.5112], ["Y", 0.9956, 0.349, 0.0367], ["Sc", 0.7849, 0.006, 0.206], ["O", 0.6858, 0.1506, 0.2861], ["Y", 0.7163, 0.5046, 0.0283], ["O", 0.8922, 0.5635, 0.1223], ["Sc", 0.4475, 0.8838, 0.6623], ["O", 0.3649, 0.7154, 0.6325], ["O", 0.3622, 0.6175, 0.3342], ["Sc", 0.9978, 0.8518, 0.7397], ["O", 0.2948, 0.6671, 0.9459], ["O", 0.4519, 0.5126, 0.5581], ["Y", 0.4989, 0.3184, 0.5399], ["O", 0.1416, 0.8832, 0.3221], ["O", 0.0224, 0.6822, 0.6988], ["O", 0.1677, 0.8479, 0.805], ["O", 0.3419, 0.4821, 0.7969], ["O", 0.5927, 0.9341, 0.2153], ["O", 0.093, 0.619, 0.3833], ["Sc", 0.2843, 0.1233, 0.6645], ["O", 0.9171, 0.9608, 0.0776], ["O", 0.7486, 0.9411, 0.4156], ["O", 0.574, 0.6195, 0.1313], ["O", 0.4177, 0.3614, 0.3502], ["O", 0.6551, 0.9167, 0.6978], ["Sc", 0.0776, 0.9926, 0.1614], ["Sc", 0.4928, 0.5969, 0.7266], ["Sc", 0.579, 0.024, 0.3869], ["Y", 0.7541, 0.3394, 0.7476], ["O", 0.6534, 0.3939, 0.2083], ["Sc", 0.2361, 0.8444, 0.9757], ["Y", 0.3114, 0.2669, 0.2081], ["O", 0.8684, 0.8914, 0.8565], ["Sc", 0.6528, 0.7615, 0.2179], ["O", 0.1143, 0.1664, 0.7439], ["Sc", 0.6112, 0.0975, 0.7073], ["O", 0.6186, 0.637, 0.3702], ["O", 0.8027, 0.1505, 0.7552], ["Sc", 0.1823, 0.1615, 0.9318], ["Y", 0.2166, 0.6525, 0.7498], ["O", 0.4433, 0.0422, 0.7496], ["Sc", 0.2139, 0.3696, 0.7326], ["O", 0.6843, 0.3862, 0.526], ["O", 0.5061, 0.7693, 0.8209], ["O", 0.6336, 0.6649, 0.6261], ["O", 0.1023, 0.8081, 0.0874], ["O", 0.5702, 0.13, 0.533], ["O", 0.3117, 0.9733, 0.5667], ["Y", 0.2042, 0.7081, 0.2433], ["O", 0.5646, 0.2809, 0.7353], ["O", 0.389, 0.8271, 0.0918], ["O", 0.1058, 0.4852, 0.8697], ["Sc", 0.432, 0.9992, 0.1369], ["Sc", 0.6309, 0.228, 0.1186], ["Sc", 0.8591, 0.0648, 0.9306], ["O", 0.3124, 0.2365, 0.8301], ["Y", 0.4653, 0.3433, 0.9049], ["O", 0.2365, 0.0174, 0.0351], ["O", 0.5261, 0.8567, 0.4873], ["Y", 0.9422, 0.8709, 0.4049]]}, "run_times": ["r²SCAN and HSE06 on the channel's crystal in our DFT code (8 atoms): 8 s on 16 vCPUs (Intel Xeon).", "melt and quench of the insulator on the channel with PET-MAD, 10 runs (280 atoms): 1,097 to 1,661 s each on 16 vCPUs (AMD EPYC).", "r²SCAN relaxation of the stack in our DFT code, 10 runs (376 atoms): 222 to 621 s each on 16 vCPUs (AMD EPYC, Intel Xeon).", "melt, quench and vibrations of the glass with PET-MAD, on its energy's gradient, 6 runs (100 atoms): 3,804 to 4,006 s each on 4 vCPUs (AMD EPYC).", "r²SCAN relaxation of the glass in our DFT code, 6 runs (100 atoms): 79 to 200 s each on 16 vCPUs (AMD EPYC, Intel Xeon).", "levels of the glass in our DFT code, once with HSE06 and twice with dielectric-dependent PBE0, 6 runs (100 atoms): 194 to 535 s each on 16 vCPUs (AMD EPYC, Intel Xeon)."]}